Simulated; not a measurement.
{"formula": "GdNi2O4", "space_group": "C2/c", "property": "Bader charges", "method": {"name": "r²SCAN+U (U = 2.4 eV on Ni), with Bader's analysis of the density", "program": "our DFT code", "known_error": "In our tests on over 100 crystals, our DFT code's and VASP's mean charges of an element differed by 0.01 e in the median, and by about 0.3 e at most, in perchlorates, where our DFT code's match a calculation with all the electrons."}, "notes": ["A Bader charge is not an oxidation state: in a salt it's usually smaller, and in an alloy it also counts how the atoms share the space.", "Our own script averages the atoms' charges, and gives any maximum of the density on a bond between two like atoms of a non-metal or metalloid to those atoms.", "The remaining notes are on the crystal's structure and ground state.", "In our tests on oxides, the gap in r²SCAN with a U missed measured ones by 0.5 eV on average, and was about as often too wide as too narrow.", "r²SCAN+U can choose the wrong magnetic order, or give one to a crystal that really has none.", "With a U, an order of the d orbitals can distort a crystal far more than it really does."], "values": {"mean_charges_e": {"Gd": 2.19, "Ni": 1.29, "O": -1.19}, "mean_basin_volumes_Å3": {"Gd": 13.7, "Ni": 9.2, "O": 11.4}}, "structure": {"cell": {"a": 7.392, "b": 9.71, "c": 5.692, "beta": 130.28}, "sites": [["Gd", "4e", 0, 0.372, 0.25], ["Ni", "4a", 0, 0, 0], ["Ni", "4c", 0.25, 0.25, 0], ["O", "8f", 0.109, 0.1813, 0.5893], ["O", "8f", 0.2043, 0.4356, 0.7901]], "relaxed_in": "r²SCAN+U (U = 2.4 eV on Ni)", "starting_structure": "a guess, made by putting other elements into another crystal's structure, and relaxing or resizing it with learned potentials"}, "ground_state": {"method": "r²SCAN+U", "program": "our DFT code", "energy_above_hull_meV_per_atom": 118, "magnetic_order": "antiferromagnetic"}, "notes_on_the_results": {"notes": ["The remaining notes are on the crystal's structure and ground state.", "The crystal's relaxation began in space group I4_1/a with 14 atoms in the primitive cell, and didn't keep that symmetry."]}, "run_times": {"this_property": ["Our DFT code, r²SCAN+U single point with Bader charges (14 atoms, 288 k-points, spin-polarised): 2.1 min on 16 vCPUs (AMD EPYC)."]}}